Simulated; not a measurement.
{"formula": "BiMgTaO5", "space_group": "Pbca", "property": "Bader charges", "method": {"name": "r²SCAN, with Bader's analysis of the density", "program": "our DFT code", "known_error": "In our tests on over 100 crystals, our DFT code's and VASP's mean charges of an element differed by 0.01 e in the median, and by about 0.3 e at most, in perchlorates, where our DFT code's match a calculation with all the electrons."}, "notes": ["Sites are numbered by element in the order of the structure's list, and are given only where an element's atoms differ by 0.05 e or more.", "A Bader charge is not an oxidation state: in a salt it's usually smaller, and in an alloy it also counts how the atoms share the space.", "Our own script averages the atoms' charges, and gives any maximum of the density on a bond between two like atoms of a non-metal or metalloid to those atoms.", "The values leave out spin–orbit coupling.", "The remaining notes are on the crystal's structure and ground state.", "With spin–orbit coupling a gap in r²SCAN is usually too narrow, so it needn't be nearer the real one than the gap without."], "caution": "The crystal's structure or ground state is in some doubt; see the notes after the results.", "structure": {"cell": {"a": 5.299, "b": 15.627, "c": 9.892}, "sites": [["Bi", "8c", 0.0732, 0.249, 0.1355], ["Mg", "8c", 0.0141, 0.0828, 0.3478], ["Ta", "8c", 0.0708, 0.0638, 0.8832], ["O", "8c", 0.0487, 0.6726, 0.6928], ["O", "8c", 0.1778, 0.5509, 0.4757], ["O", "8c", 0.1876, 0.6219, 0.989], ["O", "8c", 0.2219, 0.6698, 0.273], ["O", "8c", 0.2285, 0.5081, 0.7385]], "relaxed_in": "r²SCAN", "starting_structure": "a calculated one from the Alexandria database"}, "values": {"mean_charges_e": {"Bi": 1.94, "Mg": 1.77, "Ta": 3.0, "O": -1.34}, "charges_of_unlike_sites_e": {"O1": -1.28, "O2": -1.32, "O3": -1.33, "O4": -1.36, "O5": -1.42}, "mean_basin_volumes_Å3": {"Bi": 19.2, "Mg": 5.0, "Ta": 9.2, "O": 13.8}}, "ground_state": {"method": "r²SCAN", "program": "our DFT code", "energy_above_hull_meV_per_atom": 41, "magnetic_order": "none"}, "notes_on_the_results": {"notes": ["The remaining notes are on the crystal's structure and ground state.", "Learned potentials relaxed some other structures of this formula and put them higher, and DFT didn't calculate them, so one may still be lower.", "The ground state's band edges weren't searched for again with spin–orbit coupling, so its gap with that may be too wide.", "Without spin–orbit coupling, a wide gap in r²SCAN of an oxide of Bi is typically within about 10% of the measured edge of absorption."]}, "run_times": {"this_property": ["Our DFT code, r²SCAN single point with Bader charges (64 atoms, 48 k-points): 46 s on 16 vCPUs (Intel Xeon)."]}}